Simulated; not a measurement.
{"material": "amorphous As₃₀Te₅₆Se₁₄", "family": "selector and phase-change alloys", "design": {"base": "Te", "second": "As", "second_percent": 30, "third": "Se", "third_percent": 14, "fourth": null, "fourth_percent": 0}, "nominal_atomic_percent": {"As": 30.0, "Se": 14.0, "Te": 56.0}, "method": "One cell of this glass, which learned potentials quenched from the melt and DFT then relaxed. One cell's values scatter about the glass's. The melts were cooled under a load, which was chosen to bring six trial glasses near their measured densities. So fast a quench leaves more disorder than a real glass has, and the composition may really crystallise or unmix. VASP then calculated the cells in r²SCAN+rVV10 at one k-point, without spin. A cell counts as relaxed if no force is over 0.15 eV/Å. A learned potential proposes how the ions follow a strain or a field, and directions in which it slides are pinned. That can leave one cell's modulus a fifth too high. The moduli are Voigt's averages, an upper bound. Neighbours are counted within 0.4 Å of the sum of their covalent radii but not across four-membered rings, and their means are over the atoms. The mean bond length averages each kind of bond's median. The formation energy is from the elements' crystals and molecules, whose runs had their own cutoff and k-meshes, with no correction. The electrons' responses are plain r²SCAN's. The spectrum is of independent electrons on a finer mesh, with the empty bands raised by HSE06's shift. Tauc's line is fitted where α is 100,000 to 400,000 per cm. The index is at 1550 nm, from that spectrum alone. The index leaves out the defects' absorption, below the Tauc gap or under 0.25 eV in r²SCAN. A nearly gapless cell's index can be a fifth from the others'.", "check_against_measurements": {"summary": "Against measurements on chalcogenide films and glasses, this method's mean error, and its root-mean-square error in a change, were: density 3% low and 4% (32 cases, and 1 with no value); Young's modulus 14% low and 20% (32 cases); index 7% high and 11% (18 cases); dielectric constant κ 4% high and 24% (8 cases, and 2 with no value); Tauc gap 22% low and 29% (27 cases). Over amorphous materials of all sorts, they were 1% high and 2% for 50 bond lengths, and 1% high and 13% for 53 coordination numbers. Between like materials the Tauc gap did no better than predicting no change. There were too few cases to judge dielectric constant κ. No formation energy or thermal conductivity was compared.", "properties": {"density": {"bar": "met", "least_change_taken_as_resolved": "10%"}, "Young's modulus": {"bar": "missed, with an error in a change of 20%, against a bar of 13% and 44% for predicting no change", "least_change_taken_as_resolved": "22%"}, "refractive index": {"bar": "missed, with an error in a change of 11%, against a bar of 3.5% and 22% for predicting no change", "least_change_taken_as_resolved": "13%"}, "mean bond length": {"bar": "missed, with an error in a change of 2.7% among films, against a bar of 2% and 22% for predicting no change", "least_change_taken_as_resolved": "4%"}, "mean coordination number": {"bar": "missed, with an error in a change of 13% (15% among films), against a bar of 10% and 69% for predicting no change", "least_change_taken_as_resolved": "17%"}}, "failed": {"Tauc gap, between like materials": "an error in a change of 29%, against a bar of 9% and 24% for predicting no change"}}, "atoms_in_the_cell": {"As": 30, "Se": 14, "Te": 56}, "density_g_per_cm3": 5.256, "youngs_modulus_gpa": 16.468, "mean_coordination": 2.3, "mean_bond_length_angstrom": 2.643, "formation_energy_ev_per_atom": 0.094, "refractive_index": 4.252, "tauc_gap_ev": 0.732, "bulk_modulus_gpa": 14.144, "shear_modulus_gpa": 6.305, "hse06_gap_between_levels_at_gamma_ev": 0.995, "failures": ["It gave no response to a field. The electrons didn't reach self-consistency."], "structure_from_the_learned_potential": {"cubic_cell_side_angstrom": 14.748, "positions_angstrom": {"As": [[11.069, 2.751, 3.059], [4.805, 4.348, 4.985], [0.813, 4.598, 13.399], [0.983, 14.314, 5.456], [9.126, 11.898, 3.181], [2.005, 11.44, 11.628], [11.517, 4.655, 4.614], [3.919, 0.592, 12.243], [7.159, 8.802, 9.834], [3.187, 13.186, 5.756], [13.569, 7.839, 3.185], [0.291, 0.23, 10.945], [7.571, 7.854, 1.05], [2.738, 6.187, 13.119], [10.386, 11.827, 1.001], [10.752, 8.22, 0.048], [10.253, 3.592, 6.484], [9.018, 5.525, 9.808], [13.932, 6.14, 10.217], [9.23, 0.259, 1.081], [6.458, 2.932, 11.525], [2.485, 2.666, 7.304], [4.152, 7.744, 4.168], [7.702, 2.183, 4.54], [12.295, 2.646, 10.725], [10.555, 12.862, 7.806], [10.035, 1.537, 5.084], [8.705, 14.371, 7.141], [12.976, 13.788, 10.08], [10.093, 6.016, 13.638]], "Se": [[4.259, 6.353, 6.178], [7.857, 5.771, 14.392], [1.894, 13.339, 10.128], [0.333, 14.459, 13.257], [1.763, 8.35, 13.139], [11.465, 13.561, 11.968], [8.699, 9.349, 14.232], [5.795, 7.576, 11.473], [0.87, 0.916, 7.483], [8.094, 14.094, 3.018], [8.886, 13.151, 14.368], [9.03, 6.741, 7.76], [4.219, 2.454, 10.682], [12.014, 0.997, 9.008]], "Te": [[1.891, 9.904, 2.074], [4.394, 11.408, 8.998], [9.822, 8.594, 4.937], [3.585, 2.386, 14.195], [6.287, 5.443, 9.988], [14.312, 11.849, 2.026], [3.569, 12.291, 3.319], [3.64, 12.133, 13.636], [12.399, 7.861, 6.08], [12.023, 2.308, 14.255], [12.07, 4.677, 9.069], [5.073, 5.73, 2.734], [5.03, 0.261, 5.205], [5.574, 10.235, 13.239], [1.046, 8.324, 4.516], [6.197, 9.548, 4.867], [1.034, 8.972, 8.983], [4.513, 0.864, 1.526], [11.886, 13.397, 5.614], [0.895, 4.196, 10.083], [1.999, 14.373, 2.102], [14.625, 11.939, 13.081], [7.164, 12.466, 6.144], [12.487, 10.203, 3.354], [8.144, 2.344, 9.572], [9.561, 7.534, 11.355], [6.475, 0.131, 12.55], [0.347, 6.541, 6.793], [0.895, 5.119, 1.265], [14.404, 4.373, 5.046], [5.18, 8.942, 8.003], [0.372, 2.181, 1.285], [7.314, 1.96, 0.256], [2.911, 6.027, 10.467], [2.293, 10.662, 7.138], [9.046, 10.674, 7.306], [10.632, 11.176, 11.55], [6.982, 11.292, 10.744], [8.07, 3.668, 2.396], [10.105, 6.418, 3.176], [12.289, 9.263, 12.828], [12.075, 13.714, 1.704], [11.342, 8.287, 8.649], [11.861, 4.704, 0.884], [13.546, 1.654, 3.514], [0.205, 8.059, 0.655], [6.968, 10.586, 2.345], [4.972, 8.197, 0.607], [7.628, 14.346, 9.568], [2.373, 3.092, 4.69], [4.796, 1.416, 7.719], [14.361, 12.343, 6.559], [7.797, 4.383, 6.063], [13.394, 10.216, 9.533], [10.089, 2.529, 12.224], [13.397, 5.975, 12.818]]}}, "structure_relaxed_by_dft": {"cubic_cell_side_angstrom": 14.914, "positions_angstrom": {"As": [[11.517, 2.589, 3.062], [4.998, 4.73, 5.093], [1.196, 4.864, 13.338], [1.083, 14.365, 5.528], [9.128, 11.941, 3.379], [1.819, 11.612, 11.872], [11.594, 4.457, 4.733], [4.124, 0.703, 12.224], [7.397, 9.133, 10.119], [3.223, 13.104, 5.858], [13.597, 7.785, 3.383], [0.203, 0.288, 11.052], [7.565, 7.928, 0.845], [2.212, 7.204, 13.133], [10.453, 11.635, 1.219], [10.507, 8.502, 0.052], [10.237, 3.386, 6.59], [9.862, 5.4, 9.863], [13.854, 6.519, 10.593], [9.498, 0.052, 1.162], [6.482, 3.547, 11.798], [2.496, 2.585, 7.483], [4.248, 7.758, 3.213], [7.426, 2.185, 4.703], [12.655, 2.724, 10.937], [10.671, 13.279, 7.809], [9.647, 1.267, 5.332], [8.783, 14.856, 7.289], [13.001, 14.038, 10.21], [10.301, 6.195, 13.868]], "Se": [[4.222, 6.74, 5.872], [8.013, 5.835, 14.441], [1.675, 13.413, 10.255], [0.255, 14.703, 13.371], [0.342, 8.558, 12.662], [11.387, 13.754, 12.032], [8.476, 9.421, 14.067], [5.985, 7.71, 11.608], [0.904, 0.798, 7.56], [8.296, 14.198, 3.142], [9.102, 13.051, 14.687], [9.186, 6.664, 7.979], [4.397, 2.748, 10.885], [12.094, 1.107, 9.186]], "Te": [[1.023, 10.194, 1.275], [4.274, 11.463, 9.119], [10.121, 8.294, 5.036], [3.878, 2.212, 14.399], [6.85, 5.63, 10.236], [14.329, 11.9, 2.804], [3.487, 12.217, 3.409], [3.493, 12.454, 13.781], [12.783, 7.349, 6.472], [12.52, 2.095, 14.433], [12.481, 4.685, 9.083], [5.388, 5.476, 2.614], [4.887, 0.253, 5.287], [5.388, 10.524, 13.316], [0.983, 8.616, 4.31], [5.994, 9.334, 4.419], [0.915, 9.185, 9.437], [4.839, 0.536, 1.437], [12.061, 13.638, 5.599], [1.022, 5.055, 9.844], [2.298, 14.46, 2.214], [14.58, 12.221, 13.248], [7.184, 12.959, 6.362], [12.058, 9.93, 3.75], [8.286, 2.583, 10.044], [10.632, 7.368, 11.46], [6.592, 14.737, 12.685], [0.825, 6.871, 6.56], [1.139, 5.057, 1.068], [0.171, 4.403, 5.105], [5.787, 9.394, 8.065], [0.841, 2.258, 1.223], [7.7, 1.774, 0.253], [3.16, 6.75, 10.694], [2.242, 10.549, 7.324], [9.082, 11.14, 7.502], [10.607, 11.359, 11.622], [6.852, 11.538, 11.104], [8.331, 3.36, 2.491], [10.02, 6.066, 3.354], [12.174, 9.778, 13.322], [12.47, 13.404, 1.382], [11.499, 8.776, 8.582], [11.959, 4.296, 1.153], [14.13, 1.802, 3.48], [14.272, 8.053, 0.717], [7.01, 10.789, 2.268], [4.968, 8.027, 0.458], [7.504, 14.821, 10.051], [2.587, 2.927, 4.864], [4.804, 1.358, 7.826], [14.476, 12.477, 6.592], [7.826, 4.33, 6.282], [13.479, 10.596, 9.452], [10.529, 2.469, 12.52], [13.559, 5.363, 12.924]]}}, "run_times": ["melt and quench on a learned NEP in LAMMPS, and an anneal on PET-MAD-S 1.6, 6 runs (100 atoms): 722 to 1,106 s each on 4 vCPUs (AMD EPYC, Intel Xeon).", "r²SCAN+rVV10 relaxation in VASP, 6 runs (100 atoms): 1,091 to 2,150 s each on 16 vCPUs (AMD EPYC, Intel Xeon).", "a step, with no result, 4 runs: 64 to 8,920 s each on 16 vCPUs (AMD EPYC, Intel Xeon).", "r²SCAN+rVV10 elastic constants in VASP, 6 runs (100 atoms): 858 to 1,931 s each on 16 vCPUs (AMD EPYC, Intel Xeon).", "HSE06 levels in VASP, 4 runs (100 atoms): 235 to 1,414 s each on 16 vCPUs (AMD EPYC, Intel Xeon).", "r²SCAN optical spectrum in VASP, 4 runs (100 atoms): 419 to 938 s each on 16 vCPUs (AMD EPYC, Intel Xeon)."]}